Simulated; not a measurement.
{"formula": "SrCa2O3", "space_group": "P-3m1", "property": "point defect", "of": {"defect": "interstitial Ca"}, "method": {"name": "r²SCAN supercell at one k-point, searched from several starting structures in PBEsol, relaxed in VASP, given its energies by single points in our DFT code, corrected for its size, and set against HSE06's band edges", "program": "VASP 6.6.1 for the supercells' structures, with our DFT code for their energies, our DFT code for the band edges and the permittivity, and pydefect 0.10.1 for the correction", "known_error": "This sort of defect wasn't checked systematically, but donors' levels deeper than 0.1 eV were 0.4 eV from measured ones on average, and anion vacancies' 0.6 eV; formation energies were 0.5 eV off for Schottky and Frenkel pairs, nearly all in halides, and a like calculation of neutral oxygen vacancies was 0.8 eV off. All those tests but the oxygen vacancies' had VASP's energies for the supercells, and not our DFT code's. The cells weren't relaxed again in our DFT code, which would usually change the energies only slightly."}, "notes": ["Charges from +2 to 0 were calculated, in a supercell of 54 atoms whose images lie 10.4 Å apart. There, at one mean-value k-point, away from Γ, VASP relaxed seven defect structures with PBEsol, and then, with r²SCAN, the best at each charge that the defect held. A relaxation stops, often at its first step in the second functional, once it is predicted to gain under 4 meV more in the first or 8 meV in the second, and that gain is counted. One that runs out of steps may have up to 50 meV left. The size correction (after Kumagai and Oba) uses a static permittivity of 15.2 to 15.3 by axis.", "Only its likeliest places were calculated, so a lower one may have been missed. Only the nearest neighbours are listed, so longer bonds may be left out. HSE06 often makes so wide a gap too narrow, by a few tenths of an eV or, in the widest, by over 2 eV, so levels may lie further from one edge or both than is given, and one just inside the true gap may be missed. The edges' error also passes into the formation energies of charged states, and of those with a shallow or localised carrier.", "The remaining notes are on the crystal's structure and ground state.", "The gap in r²SCAN is typically 20 to 30% too narrow, by our tests."], "caution": "Some of these results are doubtful; see the notes after them.", "structure": {"cell": {"a": 3.474, "c": 8.536}, "sites": [["Sr", "1a", 0, 0, 0], ["Ca", "2d", "1/3", "2/3", 0.3401], ["O", "1b", 0, 0, 0.5], ["O", "2d", "1/3", "2/3", 0.8198]], "relaxed_in": "r²SCAN", "starting_structure": "a calculated one from the Open Quantum Materials Database"}, "values": {"host_band_gap_eV": 5.0, "stable_charges": [2, 1], "further_charges_may_be_stable": true, "transition_levels": [{"charges": "+2/+1", "above_valence_band_eV": null, "below_conduction_band_eV": null}], "formation_energy_with_fermi_level_at_valence_band_top_eV": {"+2": -2.18, "+1": null}, "formation_energy_with_fermi_level_in_mid_gap_eV": 2.82, "growth_for_these_energies": {"favours_the_defect": "most", "chemical_potentials_from_elements_at_0_K_eV": {"Ca": -0.49}, "in_equilibrium_with": ["the phases into which the crystal would decompose, in its place", "elemental Sr", "solid CaO from the Materials Project", "solid SrO from the Materials Project"]}, "opposite_growth": {"chemical_potentials_from_elements_at_0_K_eV": {"Ca": -5.34}, "in_equilibrium_with": ["the phases into which the crystal would decompose, in its place", "O₂ gas at 1000 K and 1 bar", "solid CaO from the Materials Project"], "adds_to_formation_energy_eV": 4.85}}, "ground_state": {"method": "r²SCAN", "program": "our DFT code", "energy_above_hull_meV_per_atom": 25, "magnetic_order": "none"}, "notes_on_the_results": {"notes": ["Aligned by the mean electrostatic potential, HSE06's valence-band top lies 0.73 eV below r²SCAN's, and its conduction-band bottom 0.35 eV above r²SCAN's, whose gap is 3.92 eV with the supercell's settings. Unless it is said below, a deep level stays put while those edges move, so its depth changes by that edge's shift.", "The formation energies and levels are from single points in our DFT code with r²SCAN, at the same k-point, on the structures that VASP relaxed: the perfect cell's and the defect's at charges of +2, +1 and 0. The elements' energies are our DFT code's too, as the chemical potentials are. The structures, the spins, the orbitals that decide which states count, the trapped electron's binding and the band masses are VASP's. So are r²SCAN's own gap and band edges above.", "The level (+2/+1) isn't settled: at a charge of +1, the search for a trapped electron found only one that has at most a quarter of its orbital on any one atom, and whose depth this method can't give. Such a carrier can still be a small polaron that one atom shares with its neighbours. By r²SCAN or r²SCAN+rVV10, with the self-interaction taken out, most that we examined had over two thirds of their orbital on seven atoms. It isn't known whether the defect can turn negative.", "At a charge of +2, it has 4 O at 2.13 Å and 3 Ca at 2.56 Å.", "At a charge of 0 it or the atoms near it can rearrange, but the best such structure that was found misses being stable by 0.77 eV where it comes nearest: it has 4 O at 2.16 to 2.30 Å, 1 Ca at 2.51 Å and 3 Sr at 2.54 to 2.58 Å.", "These energies put the crystal 25 meV per atom above its competing phases of other formulas, which is within the functional's error, so it is taken as level with them, which narrows the chemical potentials' range or fixes them. From its element at 0 K, whatever else that would form, it costs 0.49 eV less.", "These further numbers aren't settled. A state at a charge of +1 isn't counted, since a carrier might trap itself more deeply. If it is counted, then by r²SCAN's own states, at +2, +1 and 0, the metastable (+1/0) lies 0.07 eV below the conduction-band bottom, and (+2/+1) lies 0.67 eV inside the conduction band. A carrier in a wide orbital is counted from its band edge there, and moves with it from r²SCAN to HSE06. The energy of an electron in a wide orbital depends on the cell. At its one k-point, the perfect crystal's lowest empty level lies 0.35 eV above the conduction-band bottom. At a charge of +1 the search for a trapped electron found one that is bound by 0.74 eV, but only 18% of it lies on its leading atom. The distortion that traps the electron costs 0.88 eV, so that its light would peak at 3.39 eV.", "Whether a charge more negative than +1 is stable isn't known, since that turns on an energy that this method can't give.", "These numbers aren't settled, and are only for information. With the Fermi level at the valence-band top, the formation energy came out at 2.69 eV or less at a charge of +1 and 7.67 eV or less at 0. A bound isn't a run's energy, but that of the next charge with a weakly bound carrier added.", "O₂ is taken as no richer than at 1000 K and 1 bar, and all else is at 0 K. With the Fermi level less than 1.09 eV above the valence-band top its energy is below zero, so it would form until it had pushed the Fermi level back."]}, "run_times": {"this_property": ["Our DFT code, r²SCAN single point (6 atoms, 144 k-points): 4 s on 4 vCPUs (AMD EPYC).", "Our DFT code, HSE06 single point with band energies (6 atoms, 81 k-points, bands at 1 k-point): 15 s on 16 vCPUs (AMD EPYC).", "Our DFT code, r²SCAN single point with band energies (6 atoms, 243 k-points, bands at 4 k-points): 5 s on 4 vCPUs (AMD EPYC).", "Our DFT code, r²SCAN DFPT Γ-point phonons, permittivity and Born charges with their ground state (6 atoms, 144 k-points, further k-points of its own for the field's response): 31 s on 4 vCPUs (AMD EPYC).", "pydefect, finite-size charge corrections, 14 runs: 2 to 3 s each on 4 vCPUs (AMD EPYC), summing to 30 s.", "Our DFT code, r²SCAN single point, 4 runs (1 k-point): from 12 s (55 atoms, charged cell) to 48 s (54 atoms) on 4 vCPUs (Intel Xeon), summing to 1.7 min.", "Its runs, timed or not, include those on the perfect crystal, and any on an element, but not those behind its hull of competing phases."]}}